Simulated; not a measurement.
{"formula": "PdAg6Zn10", "space_group": "P-31m", "property": "orbital make-up of the electronic states", "method": {"name": "r²SCAN, with Löwdin's projections of the states", "program": "our DFT code", "known_error": "In our tests on 61 crystals, our DFT code and VASP agreed within 0.05 eV on a centre and 1 point on a share nine times in ten, but another choice of orbitals often changes a share by 10 to 60% of itself, and typically moves a centre by 0.1 eV, or by 0.3 for an early metal's d and 0.7 for a metal's p."}, "notes": ["Our DFT code projects the states on free atoms' orbitals, made orthogonal by Löwdin's method, and our own script averages over energy, so counts and shares are approximate.", "A shell's centre is the mean energy of the middle 80% of its filled states, over all its element's atoms, and its marks are the means around their 10% and 90% points. Its count includes its share of the bonds, so a formally empty shell has one too.", "In our tests against measurement (in arXiv:1505.05245 and arXiv:2007.11150), r²SCAN put the d states of Zn and Cd 1.6 to 3.2 eV too high.", "Energies are from the Fermi level, and states are counted down to −12 eV, or −17 for Zn 3d. A shell may have gaps between its marks, so its centre is a mean and needn't be a level. Weight in a distant band can pull a mark far out, and the centre too.", "Densities of states are of both spins, and are converged to about 5%, except beside narrow peaks and in dips. Those at the Fermi level are averaged over about 0.1 eV, so beside a steep edge they take in its tail."], "caution": "Some of these results are doubtful; see the notes after them.", "structure": {"cell": {"a": 7.624, "c": 5.269}, "sites": [["Pd", "1a", 0, 0, 0], ["Ag", "6k", 0.3774, 0, 0.2077], ["Zn", "2c", "1/3", "2/3", 0], ["Zn", "2d", "1/3", "2/3", 0.5], ["Zn", "6k", 0.2649, 0, 0.6871]], "relaxed_in": "r²SCAN", "starting_structure": "a calculated one from the Alexandria database"}, "values": {"filled_shells": {"Pd 4d": {"electrons_per_atom": 9.6, "centre_eV": -2.81, "lower_mark_eV": -4.7, "upper_mark_eV": -1.8}, "Ag 4d": {"electrons_per_atom": 9.9, "centre_eV": -5.41, "lower_mark_eV": -7.0, "upper_mark_eV": -4.4}, "Zn 3d": {"electrons_per_atom": 10.0, "centre_eV": -7.65, "lower_mark_eV": -8.1, "upper_mark_eV": -6.9}}, "states_at_the_fermi_level_per_eV_per_atom": 0.23, "mean_states_per_eV_per_atom_in_ranges_from_the_fermi_level": {"−1.5 to 0 eV": 0.3, "−0.3 to 0 eV": 0.27, "0 to 0.3 eV": 0.2, "0 to 1.5 eV": 0.2}, "shares_at_the_fermi_level_percent": {"Ag 4d": 5, "Pd 4d": 3, "Zn 3d": 1, "the rest": 91}, "states_at_the_fermi_level_per_eV_per_atom_of_its_element": {"Pd 4d": 0.12, "Ag 4d": 0.03, "Zn 3d": 0.004}}, "ground_state": {"method": "r²SCAN", "program": "our DFT code", "energy_above_hull_meV_per_atom": 95, "magnetic_order": "none"}, "notes_on_the_results": {"notes": ["Within 1.5 eV of the Fermi level the density of states, per eV and atom and averaged over about 0.1 eV, is highest (0.35) at −0.85 eV. Within 1.5 eV of the Fermi level it is lowest (0.18) at +1.10 eV.", "The rest of the states lies in shells that aren't named, such as most elements' outer s, or in no orbital, as between the atoms. At the Fermi level it is so large that the named shells are a poor description. Most metals' empty p shells aren't projected on, so their neighbours' counts and shares take in part of that weight."]}, "run_times": {"this_property": ["Our DFT code, r²SCAN single point with density of states (17 atoms, 252 k-points, 1,300-point k-mesh for the density of states): 63 s on 16 vCPUs (Intel Xeon)."]}}